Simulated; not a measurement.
{"formula": "PdSe2", "space_group": "Pbca", "property": "core-level binding energy in X-ray photoemission", "of": {"line": "Pd 3d5/2"}, "method": {"name": "HSE06 without the valence electrons' spin–orbit coupling, with a core electron taken out of one atom in a supercell of 48 atoms, and the valence electrons relaxed (ΔSCF)", "program": "dft", "known_error": "In our tests without moments, this calculation in HSE06 put 15 measured lines of elements past Ti too low by 0.4 to 2.8 eV, so only differences between one element's crystals should be set against measurements."}, "notes": ["Counted from the valence band's top, an energy tells as much of that top as of the atom's charge, and a spectrum that is counted from the Fermi level would lie higher.", "The energies are the calculation's own, with no measured line to set their scale. In the supercell, the DFT code's search for a lower state of the electrons was off. Satellites, vibrations and surfaces are left out.", "The remaining notes are on the crystal's structure and ground state.", "A real form can lie above another if it is made at high pressure or temperature. DFT can also misrank two forms, as r²SCAN puts rutile above anatase, and hcp Co above bcc."], "caution": "Some of these results are doubtful; see the notes after them.", "structure": {"cell": {"a": 5.772, "b": 5.899, "c": 7.706}, "sites": [["Pd", "4a", 0, 0, 0], ["Se", "8c", 0.1116, 0.1186, 0.4063]], "relaxed_in": "r²SCAN+rVV10", "starting_structure": "a measured one from the Crystallography Open Database"}, "values": {"binding_energy_from_the_valence_band_top_eV": null, "counted_from": "the valence band's top"}, "measured": ["The measured binding energy of the core level of its Pd atoms is 336.6 eV, for the 3d5/2 line, counted from the valence band's top, by photoemission, on a single crystal (Ryu et al., arXiv:2107.08635, 2021)."], "ground_state": {"method": "r²SCAN+rVV10", "program": "dft", "energy_above_hull_meV_per_atom": 9, "magnetic_order": "none"}, "notes_on_the_results": {"notes": ["The hole leaves the supercell charged, and the permittivity with which that is corrected for couldn't be calculated. So the energies are too low, by up to about 1.5 eV in a supercell of the usual size, and aren't counted as this crystal's values. The range over the sites needs no such correction.", "These are the figures that aren't counted. Pd 334.59 eV.", "In HSE06 it has a gap of 0.7 eV on this calculation's k-points, where its ground state's own bands leave none. The zero is that of those few points.", "The remaining notes are on the crystal's structure and ground state.", "The crystal lies 9 meV per atom above another structure of this formula, one built by analogy with a form of PtSe₂, in space group P-3m1.", "The ground state's bands, in r²SCAN+rVV10, touch or overlap only slightly, and that functional can close a real gap."]}, "run_times": {"this_property": ["HSE06 single point (12 atoms, 108 k-points): 54 s on 16 vCPUs (AMD EPYC).", "HSE06 ΔSCF core-level binding energy from a ground state and a spin-polarised core-hole run (48 atoms, 2×2×2 k-mesh): 59 min on 32 vCPUs (Intel Xeon).", "r²SCAN+rVV10 single point, 2 runs (12 atoms): 9 s (32 k-points) and 13 s (108 k-points) on 4 vCPUs (AMD EPYC).", "r²SCAN single point (12 atoms, 108 k-points): 13 s on 4 vCPUs (AMD EPYC).", "r²SCAN ΔSCF core-level binding energy from a ground state and a spin-polarised core-hole run (48 atoms, 3×3×3 k-mesh): 4.0 min on 16 vCPUs (AMD EPYC).", "Together these used 33 vCPU-hours."]}}